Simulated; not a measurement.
{"formula": "VNi3Zn2", "space_group": "P4/mmm", "property": "orbital make-up of the electronic states", "method": {"name": "r²SCAN, with Löwdin's projections of the states", "program": "our DFT code", "known_error": "In our tests on 61 crystals, our DFT code and VASP agreed within 0.05 eV on a centre and 1 point on a share nine times in ten, but another choice of orbitals often changes a share by 10 to 60% of itself, and typically moves a centre by 0.1 eV, or by 0.3 for an early metal's d and 0.7 for a metal's p."}, "notes": ["Our DFT code projects the states on free atoms' orbitals, made orthogonal by Löwdin's method, and our own script averages over energy, so counts and shares are approximate.", "A shell's centre is the mean energy of the middle 80% of its filled states, over all its element's atoms, and its marks are the means around their 10% and 90% points. Its count includes its share of the bonds, so a formally empty shell has one too.", "In our tests against measurement (in arXiv:1505.05245 and arXiv:2007.11150), r²SCAN put the d states of Zn and Cd 1.6 to 3.2 eV too high.", "Energies are from the Fermi level, and states are counted down to −12 eV, or −17 for V 3d and Zn 3d. A shell may have gaps between its marks, so its centre is a mean and needn't be a level. Weight in a distant band can pull a mark far out, and the centre too.", "Densities of states are of both spins, and are converged to about 5%, except beside narrow peaks and in dips. Those at the Fermi level are averaged over about 0.1 eV, so beside a steep edge they take in its tail.", "The rest of the states lies in shells that aren't named, such as most elements' outer s, or in no orbital, as between the atoms. Most metals' empty p shells aren't projected on, so their neighbours' counts and shares take in part of that weight."], "values": {"filled_shells": {"V 3d": {"electrons_per_atom": 4.0, "centre_eV": -2.02, "lower_mark_eV": -3.9, "upper_mark_eV": -0.3}, "Ni 3d": {"electrons_per_atom": 9.0, "centre_eV": -2.07, "lower_mark_eV": -3.6, "upper_mark_eV": -0.9}, "Zn 3d": {"electrons_per_atom": 10.0, "centre_eV": -7.54, "lower_mark_eV": -8.1, "upper_mark_eV": -6.8}}, "states_at_the_fermi_level_per_eV_per_atom": 0.58, "mean_states_per_eV_per_atom_in_ranges_from_the_fermi_level": {"−1.5 to 0 eV": 1.2, "−0.3 to 0 eV": 0.56, "0 to 0.3 eV": 0.58, "0 to 1.5 eV": 0.57}, "shares_at_the_fermi_level_percent": {"Ni 3d": 43, "V 3d": 39, "Zn 3d": 1, "the rest": 18}, "states_at_the_fermi_level_per_eV_per_atom_of_its_element": {"V 3d": 1.36, "Ni 3d": 0.49, "Zn 3d": 0.01}}, "structure": {"cell": {"a": 2.59, "c": 10.359}, "sites": [["V", "1a", 0, 0, 0], ["Ni", "1d", 0.5, 0.5, 0.5], ["Ni", "2h", 0.5, 0.5, 0.1685], ["Zn", "2g", 0, 0, 0.3363]], "relaxed_in": "r²SCAN", "starting_structure": "a calculated one from the Alexandria database"}, "ground_state": {"method": "r²SCAN", "program": "our DFT code", "energy_above_hull_meV_per_atom": 12, "magnetic_order": "none"}, "notes_on_the_results": {"notes": ["Within 1.5 eV of the Fermi level the density of states, per eV and atom and averaged over about 0.1 eV, is highest (2.30) at the lower end of that range. Within 1.5 eV of the Fermi level it is lowest (0.43) at +1.35 eV."]}, "run_times": {"this_property": ["Our DFT code, r²SCAN single point with density of states (6 atoms, 784 k-points, 4,375-point k-mesh for the density of states): 33 s on 4 vCPUs (AMD EPYC)."]}}